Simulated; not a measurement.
{"formula": "Cs3Ac3PuO8", "space_group": "R-3m", "property": "electric field gradients and quadrupole couplings", "method": {"name": "r²SCAN+U (U = 1 eV on Pu)", "program": "dft", "known_error": "In our tests on 74 crystals, none a known magnet or with a U, 83 quadrupole couplings lay typically 10% from the measured ones, but small ones can be far off, and in four salts with nearly degenerate d orbitals Fe's Mössbauer splittings were mostly 1.6 to 3 times too large."}, "notes": ["The gradients are for atoms at rest. Vzz is the tensor's principal value of largest size. A coupling is the size of eQVzz/h, for the isotope's tabulated quadrupole moment Q (Stone, IAEA, INDC(NDS)-0833, 2021). A site's number counts its element's sites in the structure's order.", "Spin–orbit coupling is left out, which can move the gradients at and beside Pu. In our tests it moved some heavy elements' by next to nothing, and Bi's in Bi₂Se₃ by over half.", "We haven't compared a gradient at Ac with measurement, so the known error doesn't cover it.", "The gradients are those of the magnetic state, whose order, uneven filling of the orbitals or slight distortion can give a site a gradient or an asymmetry that the structure's symmetry forbids. Where it makes a site's atoms differ, the largest is given. An NQR line leaves out the hyperfine field of that order, which would split it.", "The remaining notes are on the crystal's structure and ground state.", "r²SCAN+U can choose the wrong magnetic order, or give one to a crystal that really has none."], "caution": "The crystal's structure or ground state is in some doubt; see the notes after the results.", "values": {"sites": {"Cs": {"Vzz_1e21_V_per_m2": -17.0, "asymmetry": 0.02, "isotope": "133Cs", "quadrupole_coupling_size_MHz": 1.41, "highest_NQR_line_MHz": 0.302}, "Ac": {"Vzz_1e21_V_per_m2": 58.6, "asymmetry": 0.32}, "Pu": {"Vzz_1e21_V_per_m2": null}, "O1": {"Vzz_1e21_V_per_m2": 1.69, "asymmetry": 0.0, "Vzz_axis": "along c", "isotope": "17O", "quadrupole_coupling_size_MHz": 1.05, "highest_NQR_line_MHz": 0.314}, "O2": {"Vzz_1e21_V_per_m2": 1.96, "asymmetry": 0.37, "Vzz_axis": "at 26° to its shortest bond (to Pu)", "isotope": "17O", "quadrupole_coupling_size_MHz": 1.21, "highest_NQR_line_MHz": 0.355}}}, "structure": {"cell": {"a": 7.625, "c": 20.914}, "sites": [["Cs", "9d", 0.5, 0, 0.5], ["Ac", "9e", 0.5, 0, 0], ["Pu", "3a", 0, 0, 0], ["O", "6c", 0, 0, 0.2758], ["O", "18h", 0.1514, 0.8486, 0.0527]], "relaxed_in": "r²SCAN+U (U = 1 eV on Pu)", "starting_structure": "a calculated one from the Alexandria database"}, "ground_state": {"method": "r²SCAN+U", "program": "dft", "energy_above_hull_meV_per_atom": 29, "magnetic_order": "ferromagnetic", "kind_of_order_is_decided_in_this_method": false}, "notes_on_the_results": {"notes": ["In 10²¹ V/m², Vzz comes out as +62.2 (asymmetry 0.00) at Pu. That isn't given as a value, since the f shell may be partly filled, and this calculation can't be relied on for which of its orbitals are filled.", "By Löwdin's projections, O1's p orbital along the axis of Vzz holds 1.60 electrons, and the two across it 1.63 each on average; O2's p orbital along the axis of Vzz holds 1.60 electrons, and the two across it 1.63 each on average. These counts move charge from anions to cations, so they compare only between sites with like neighbours, and to about 0.03 electron. In our tests an imbalance of under 0.2 electron followed the gradient poorly.", "The remaining notes are on the crystal's structure and ground state.", "The ground state's moments on plutonium are the spins alone, without the orbital moments that spin–orbit coupling brings. The real moments on plutonium, and their order, may be quite different, or they may vanish.", "The magnetic order is undecided, since the lowest states are too close to rank with confidence. The spins lie 7.6 Å or more apart and hardly couple, so they would be paramagnetic at all but the lowest temperatures.", "The gap depends on the order: in r²SCAN+U and on the same k-points, another state, with opposed spins and no net moment, has a gap that is 0.05 eV wider.", "The electrons with a U may settle in several states, and this is the lowest that a search found in this cell."]}, "run_times": {"this_property": ["r²SCAN+U single point with electric field gradients (15 atoms, 128 k-points, spin-polarised): 37 s on 16 vCPUs (Intel Xeon).", "r²SCAN+U single point (15 atoms, 128 k-points, spin-polarised): 49 s on 16 vCPUs (Intel Xeon).", "Together these used 23 vCPU-minutes."]}}